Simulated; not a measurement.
{"formula": "ScFe2Ga", "space_group": "Pmma", "property": "optical response and colour of a metal", "method": {"name": "r²SCAN", "program": "dft", "known_error": "In our tests on 21 metals, its reflectance near 633 nm missed the measured one by 4 percentage points in the median, but by 19 to 28 in copper, TiN and AuAl₂, and in an earlier test by 38 in VN."}, "notes": ["The spectrum is that of independent particles, without local fields or spin–orbit coupling. The free electrons' damping isn't calculated, but taken as 0.1 eV. The transitions between bands are smeared by 0.1 eV, and their lifetimes, which would smooth peaks and dips, are left out.", "A reflectance is a flat surface's at normal incidence, and the colour is that of its mirror reflection in daylight. They and ε are means over polarisations. The film is free-standing and has that mean ε, and the sunlight is AM1.5G. The sphere is far smaller than the wavelength, and a value for a range is a mean over photon energy.", "These are the figures of the magnetic order that is given, and can change much with that order. The plasma energy and colour can be far off if the moments are false.", "The lowest plasmon is taken as the first energy at which ε₁ rises through zero with an ε₂ under 2, or under 5 if that zero is sharp. The strongest peak of energy loss can lie far higher. Over 8 eV ε₁ often grazes zero, so the plasmon can be many eV wide, and another zero could have counted. Its energy hasn't been tested against measurement.", "The remaining notes are on the crystal's structure and ground state.", "r²SCAN puts the magnetic metals Cr, Fe and Co too low in energy beside many of their compounds, so one that has been made can seem unstable, most of all where that element is among its competing phases.", "r²SCAN can give a metal moments that are too large, or that the real one lacks, and can choose the wrong order."], "caution": "The crystal's structure or ground state is in some doubt; see the notes after the results.", "structure": {"cell": {"a": 4.832, "b": 3.948, "c": 6.479}, "sites": [["Sc", "2e", 0.25, 0, 0.3127], ["Fe", "2b", 0, 0.5, 0], ["Fe", "2e", 0.25, 0, 0.8921], ["Ga", "2f", 0.25, 0.5, 0.6495]], "relaxed_in": "r²SCAN", "starting_structure": "a calculated one from the Alexandria database"}, "values": {"unscreened_plasma_energy_of_free_electrons_eV": 3.71, "least_unscreened_plasma_energy_over_polarisations_eV": 3.22, "polarisation_of_plasmon_and_onset": "along b", "lowest_plasmon_eV": 14.68, "interband_onset_eV": null, "reflectance_percent": {"450 nm": 51, "550 nm": 53, "633 nm": 55, "650 nm": 56}, "permittivity_at_633_nm": {"ε1": -1.6, "ε2": 20}, "interband_ε2": {"0.5 eV": 60, "0.75 eV": 46, "1 eV": 37, "1.25 eV": 27, "1.5 eV": 26, "2 eV": 19, "3 eV": 14, "5 eV": 7.2}, "plasmonic_quality_−ε1/ε2_at_633_nm": 0.08, "colour_CIELAB": {"L*": 78, "a*": -1, "b*": 2, "C*": 2}, "sunlight_absorbed_by_an_opaque_piece_percent": 42, "daylight_through_a_10_nm_film_percent": 23, "width_of_hyperbolic_range_eV": 0.0, "absorption_of_a_small_sphere_in_water_um2_per_um3": {"400 to 700 nm": 16, "700 to 1350 nm": 5.1}, "mean_interband_ε2_from_800_to_2500_nm": 37}, "ground_state": {"method": "r²SCAN", "program": "dft", "energy_above_hull_meV_per_atom": 70, "magnetic_order": "ferromagnetic", "kind_of_order_is_decided_in_this_method": false}, "notes_on_the_results": {"notes": ["The free electrons' plasma energy is 3.71 eV (3.7 along a, 4.1 along b and 3.2 along c). The plasmon is given for light polarised along b, where the crystal conducts best. That polarisation's ε₁ first rises through zero at 3.00 eV, but with an ε₂ of 12 that is too damped to count as a plasmon. The lowest zero that is sharp, or has little loss, is the plasmon at 14.68 eV.", "For light polarised along b, the ε₂ of the transitions between bands is already over 1 at 0.3 eV, the lowest energy that is looked at, so no onset is given. A clear window, in which it stays under 1 just above the plasmon, is looked for only where the plasmon lies under 5 eV.", "At 633 nm, depending on the polarisation, it reflects 57% along a, 53% along b and 54% along c, a contrast of 4 points.", "The absorption of a small sphere of it in water has no strong, clear peak between 0.5 and 5 eV, but rises to 75 μm² per μm³ by 5 eV. The sphere's plasmon needs ε₁ near −3.5 and a small ε₂.", "From 2.08 eV to 3.18 eV, ε₁ is negative for one polarisation and positive for another, and that is the widest of several such stretches. But to count as hyperbolic it has to be larger in size than ε₂ in both, and no such range is 0.05 eV wide. Within that stretch it comes nearest at 2.56 eV, where ε is −4.7 + 18i along a, −3.5 + 15i along b and 2.0 + 16i along c.", "The remaining notes are on the crystal's structure and ground state.", "The magnetic order is undecided, since the lowest states are too close to rank with confidence."]}, "run_times": {"this_property": ["r²SCAN single point with independent-particle optics (8 atoms, 756 k-points, 378-point k-mesh for the optics, 130 bands, k·p interpolation between the k-points, spin-polarised): 74 s on 16 vCPUs (AMD EPYC)."]}}